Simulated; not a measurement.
{"film": "amorphous In–Ga–Sn–Zn oxide (In:Ga:Sn:Zn = 2:1:1:2)", "defect": "an oxygen vacancy", "series": "Oxygen vacancies in amorphous In–Ga–Sn–Zn oxide (In:Ga:Sn:Zn = 2:1:1:2), from site to site", "method": "Plane-wave PAW DFT in our DFT code, at the one k-point (¼, ¼, ¼) and at the film's own fixed lattice. r²SCAN found the structures, with the middle of a smooth cutoff at 330 eV in the searches and then at 540 eV. HSE06, DD-PBE0 and HISS are single points at those structures, at 510 eV. DD-PBE0 has 1/ε∞ = 0.259 of exact exchange, by the film's calculated ε∞, and HISS is a double range-separated hybrid. An even number of electrons was relaxed without spin, and then tested for a lower magnetic state in r²SCAN, but in the hybrids only at saddles with a narrow gap. \"HSE06, relaxed\" is no single point, but has each structure converged again in HSE06. At each charge DFT relaxed starting structures about the site, and for a full shell that stayed there a learned potential proposed more. The lowest form at the site was taken, which needn't be the lowest in the cell. Where hops were searched, it then settled, step by step, into any lower minimum that it reaches with its electrons kept, either over less than 0.2 eV or, if that minimum is no hop away, by a way no higher than its lowest hop. Values are for the settled form unless they say otherwise. A vacancy lies at that O site of the perfect film which is left over when all O are matched to those by the least movement, so it can move while trapped electrons stay on some of the same metals. An ionised one often settles at another site, and its main level then includes that move. Annealing, which wasn't done, would let an ionised one find lower sites and the glass close up further about it, and so raise its levels. Where no other start held two electrons, some moved metals or an O by 1 to 3 Å to make room for them, and how fast such a form arises is unknown. A formation energy has the Fermi level at the conduction edge, counts O from ½O₂ and H from ½H₂ at rest, and has Kumagai and Oba's correction for a charge's images. A level (q/q′) is the Fermi level at which those charges tie. Levels are counted from the same method's conduction edge in the perfect cell, with its atoms at rest, so a negative one is in the gap and a positive one in the band. That edge is at Γ, from a 2×2×2 mesh. Electrons that spread over more than a quarter of the atoms are the band's, and give no value. Atoms' shares and charges, lengths and harmonic wavenumbers are r²SCAN's. A free energy adds the ideal gas and three modes for each atom that comes or goes, and no other change in the film's vibrations or edges. To see whether the glass itself had relaxed, each full shell's form was undone, with any missing O put back in the best of up to 25 holes. A form one hop away wasn't, and may include such a gain. It's the end of one of the lowest few hops, and others may end lower. A metal counts as bonded to O and to H within 2.65 and 2.45 Å for In, 2.35 and 2.2 Å for Ga, 2.6 and 2.35 Å for Sn and 2.5 and 2.25 Å for Zn. A bond to O is broken or made if it passes that by 0.15 Å on both sides. Coordinates are in Å from the O, the vacant site, the H or the middle of two H.", "film's_making": "The film is modelled by 6 cubic and periodic cells of 145 atoms, with no surface and no hydrogen of their own. They're fully oxidised (In at +3, Ga at +3, Sn at +4, Zn at +2), so no cation dopes them, and they have no carriers. A learned potential cooled each from a melt, at 30 K/ps from 1,900 to 700 K, at no pressure. Its cations began mixed at random, and cells so small can't show whether they would separate. 1 more of this film's cells was dropped for beginning to crystallise. r²SCAN relaxed the cells to zero pressure, though a cube keeps a shear stress, mostly of 1 to 2 GPa, and aged them: it put a vacancy (neutral, and +2) or a proton at each O, or a hydride beside each metal atom, relaxed, undid that and relaxed again, and kept forms that were over 0.04 eV lower with no O–O or metal–metal bond. A wider search can still find lower ones. A sputtered or ALD film isn't made so, and its structure may differ.", "known_errors": "A random sample of defects was repeated, across some tens of amorphous oxides of In or Sn with various other cations. At the same structures, 34 r²SCAN levels differed in VASP by 0.03 eV, and 70 formation energies by 0.05 (root mean squares; 2 and 4% of the gap). From each method's conduction edge, 136 levels lay on average 0.53 eV higher in r²SCAN than in the RPA with G₀W₀'s edge, and 0.38 higher in HSE06 (20 and 14% of G₀W₀'s gap). DD-PBE0's and HISS's differed from the RPA's by 2 and 4% of it (root mean squares), though their gaps are 19 and 23% wider. None of those was a one-electron level, or that of a hydroxyl's own search. The following tests are of the same methods in amorphous In–Ga–Zn oxides, and not in this film. At 34 sites r²SCAN's search was repeated with twice the effort and another seed. Of their 60 forms, 49 kept their energy within 0.05 eV. Seven came out lower, by up to 0.4 eV (about 30% of r²SCAN's gap), and four higher, by up to 0.75. Forms in five compositions were relaxed again in cells eight times as large, in r²SCAN at the lower cutoff and with no new search. Some bare vacancies then gave their electrons to the band, and fell by 0.4 to 1.5 eV (30% of r²SCAN's gap or more), so the small cell can hold forms that a film wouldn't. They were all three neutral ones whose filled level lay within 0.3 eV of the conduction edge, three of 13 from there to 0.7, and seven of nine at +1 within 0.6, but none of 13 deeper forms. With electrons kept at the defect, 39 levels moved by 0.05 eV (root mean square; 4% of that gap), and 81 formation energies by 0.06, but 20 others, in which more than five atoms move over 0.5 Å, by 0.18 (15%). Where the ionised vacancy barely stays at its site, how far it settles depends on the search. ", "lab_check": "Nothing that this method gives for defects in this film has been checked against measurements. Against six measured amorphous oxides with Sn or Mg, HSE06's gaps were on average 31% too narrow, and HISS's and DD-PBE0's 12 and 15% off (root mean squares). What follows is of the same method in oxides of In, Ga and Zn alone. We found no measured thermodynamic level or formation energy of this defect in an amorphous film, so those and their trends with composition are unchecked. In crystalline ZnO, each method makes the vacancy deep, with no stable +1 charge, as is observed. Its filled level's depth there was 32% (1.0 eV) less than its absorption peak's energy in HSE06, which misses our bar of 0.8 eV, and 9 to 11% less in DD-PBE0 and HISS. With no bar set, 53 neutral vacancies' filled levels in amorphous InGaZnO₄ were compared with the mean optical depths of states in two sorts of transistor, which were put down to vacancies only by comparison with DFT. On average HSE06's were 17 and 31% too shallow, DD-PBE0's 36 and 13% too deep, and HISS's within 15%. HSE06's gap of amorphous InGaZnO₄ is 21% under measured ones, and DD-PBE0's and HISS's are 8 to 9% over.", "cell": {"atoms": "In20 Ga10 Sn10 Zn20 O85", "side_Å": 12.07, "film's_density_g/cm³": 6.36}, "site": "cell 1, site 73 (In2GaZn), an O that was chosen at random, apart from its cell's others", "that_O_in_the_perfect_film": {"its_metals_(and_how_many_O_each_has)": "Ga at 1.88 Å (5 O), Zn at 1.92 Å (4 O), In at 2.12 Å (6 O), In at 2.33 Å (5 O)", "Bader_charge_e": -1.31, "electron's_potential_energy_over_the_mean_at_O_eV": -0.49, "atoms_within_3.5_Å_xyz": "O 0.00 0.00 0.00; Ga 0.58 1.26 1.28; Zn -1.30 0.73 -1.20; In -0.65 -1.95 0.51; In 2.17 -0.33 -0.79; O 1.78 -1.96 0.49; O 2.26 1.56 0.08; O 1.81 0.26 2.34; O -0.36 2.04 -2.20; O -0.02 -2.55 -1.67; O -1.03 1.49 2.48; O -0.31 -1.75 2.58; O -2.29 2.15 -0.18; O 0.36 3.03 0.78; O -2.55 -2.07 -0.35; O -2.69 -0.35 1.92; O 1.76 -0.40 -2.80; O -2.54 -0.29 -2.29"}, "cell's_gap_eV": {"r²SCAN": 1.35, "HSE06": 2.42, "DD-PBE0": 3.2, "HISS": 3.37, "HSE06, relaxed": 2.49}, "calculated_static_permittivity_in_the_correction": 14.9, "charges": [{"charge": "+2", "starting_structures": "31, of which 6 went to another place or bonding", "film's_change": {"furthest_move": "Ga by 1.62 Å", "move_over_0.5_Å": "1 Ga, 2 O and 1 Zn", "bonds_broken": "1 In–O, 1 Ga–O and 3 Zn–O", "bonds_made": "1 In–O, 1 Ga–O and 2 Zn–O"}, "atoms_within_3.5_Å_xyz": "Zn -1.31 0.80 -1.25; O 0.46 1.06 -1.64; In -0.70 -1.97 0.53; O 1.57 -1.67 0.40; In 2.23 -0.09 -0.89; O -0.05 -2.50 -1.68; O -2.20 2.09 -0.16; O 0.28 2.85 1.03; O -0.23 -1.67 2.55; O 2.63 1.74 -0.05; O 2.09 0.57 2.42; O -2.52 -2.01 -0.37; O -2.64 -0.37 1.86; Ga 1.87 2.21 1.56; O -2.52 -0.25 -2.29", "formation_energy_eV": {"r²SCAN": 3.98, "HSE06": 4.14, "DD-PBE0": 4.85, "HISS": 5.3, "HSE06, relaxed": 4.21}, "of_which_the_images'_correction_in_r²SCAN_eV": 0.34, "a_lower_form_one_hop_away": {"hop": "the vacancy moves", "barrier_in_r²SCAN_eV": 0.43, "formation_energy_eV": {"r²SCAN": 2.02, "HSE06": 2.23, "DD-PBE0": 2.94, "HISS": 3.41, "HSE06, relaxed": 2.3}}}, {"charge": "+1", "starting_structures": "2, of which 1 gave electrons to the conduction band", "trapped_electrons": {"of_the_highest_filled_level": "Zn with 3 O has 18% (and gains 0.29 e), Ga with 4 O has 12% (and gains 0.23 e), In with 5 O has 11% (and gains 0.24 e)", "closest_of_those_metals": "Zn–Ga at 3.03 Å, against 3.15 in the perfect film"}, "film's_change": {"furthest_move": "In by 0.51 Å", "move_over_0.5_Å": "1 In", "bonds_made": "1 Zn–O"}, "trapped_electrons'_Kohn–Sham_level_eV": {"r²SCAN": -0.87, "HSE06": -1.46, "DD-PBE0": -2.2, "HISS": -2.13, "HSE06, relaxed": -1.3}, "formation_energy_eV": {"r²SCAN": 4.6, "HSE06": 4.71, "DD-PBE0": 5.1, "HISS": 5.75, "HSE06, relaxed": 4.73}, "of_which_the_images'_correction_in_r²SCAN_eV": 0.11}, {"charge": "0", "starting_structures": "36", "trapped_electrons": {"of_the_highest_filled_level": "Zn with 3 O has 16% (and gains 0.47 e), Ga with 4 O has 14% (and gains 0.55 e), In with 5 O has 7% (and gains 0.26 e)", "closest_of_those_metals": "Zn–Ga at 2.55 Å, against 3.15 in the perfect film"}, "film's_change": {"furthest_move": "In by 0.58 Å", "move_over_0.5_Å": "1 In", "bonds_made": "1 In–O and 1 Zn–O"}, "atoms_within_3.5_Å_xyz": "Ga 0.49 1.05 0.99; Zn -1.09 0.60 -0.95; In -0.64 -1.82 0.45; O 1.69 -1.79 0.47; O 2.19 1.27 -0.12; In 2.59 -0.63 -1.05; O 1.73 0.33 2.31; O -0.53 1.91 -2.26; O 0.45 2.92 0.67; O -0.05 -2.51 -1.71; O -1.10 1.52 2.45; O -0.25 -1.72 2.56; O -2.28 2.13 -0.18; O -2.43 -0.28 -2.16; O -2.67 -0.36 1.92; O -2.57 -2.12 -0.28; O 1.72 -0.35 -2.88", "trapped_electrons'_Kohn–Sham_level_eV": {"r²SCAN": -1.02, "HSE06": -1.68, "DD-PBE0": -2.42, "HISS": -2.34, "HSE06, relaxed": -1.68}, "formation_energy_eV": {"r²SCAN": 3.96, "HSE06": 3.88, "DD-PBE0": 3.92, "HISS": 4.5, "HSE06, relaxed": 3.86}}], "level_(+2/0)_from_the_conduction_edge_eV": {"r²SCAN": -0.01, "HSE06": -0.13, "DD-PBE0": -0.47, "HISS": -0.4, "HSE06, relaxed": -0.18}, "that_level_with_the_lower_forms_one_hop_away_eV": {"r²SCAN": 0.97, "HSE06": 0.82, "DD-PBE0": 0.49, "HISS": 0.55, "HSE06, relaxed": 0.78}, "stable_charge_at_the_conduction_edge,_before_any_hop": {"r²SCAN": "0", "HSE06": "0", "DD-PBE0": "0", "HISS": "0", "HSE06, relaxed": "0"}, "those_methods_agree_on_it": true, "levels_with_every_charge_at_the_chosen_site_eV": {"(+2/+1)": {"r²SCAN": 0.62, "HSE06": 0.57, "DD-PBE0": 0.25, "HISS": 0.45, "HSE06, relaxed": 0.51}, "(+1/0)": {"r²SCAN": -0.63, "HSE06": -0.83, "DD-PBE0": -1.18, "HISS": -1.25, "HSE06, relaxed": -0.86}}, "correlation_energy_U_there,_the_second_electron's_level_less_the_first's_eV": {"r²SCAN": -1.25, "HSE06": -1.4, "DD-PBE0": -1.43, "HISS": -1.7, "HSE06, relaxed": -1.38}, "notes": ["In r²SCAN, HSE06, DD-PBE0, HISS and relaxed HSE06, the other charge is the stable one after that hop."], "note_on_the_runs": "A run of rough relaxations has up to four, with the time of all and the steps of the longest.", "run_times": ["rough r²SCAN relaxations of a search, in our DFT code, 28 runs (144 to 145 atoms): 44 to 1,081 s each on 4 vCPUs (AMD EPYC, Intel Xeon).", "relaxations with a learned potential, and not DFT, 2 runs (144 atoms): 6 s each on one shared H100.", "r²SCAN relaxation and single point, in our DFT code, 4 runs (144 to 145 atoms): 136 to 288 s each on 8 vCPUs (AMD EPYC, Intel Xeon).", "single points in HSE06, DD-PBE0, HISS, with the search for lower states, in our DFT code, 4 runs (144 to 145 atoms): 36 to 118 s each on one H100.", "HSE06 relaxation and single point, in our DFT code, 4 runs (144 to 145 atoms): 24 to 62 s each on one H100.", "the molecule O₂ in each method, in our DFT code (2 atoms): 82 s on one H200.", "r²SCAN force constants by finite differences, in our DFT code (145 atoms): 147 s on 8 vCPUs (AMD EPYC).", "single points in r²SCAN, HSE06, DD-PBE0, HISS, with the search for lower states, in our DFT code (145 atoms): 96 s on one H100.", "single points in HSE06, with the search for lower states, in our DFT code (145 atoms): 31 s on one H100."]}